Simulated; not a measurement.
{"formula": "Li2B6O9F2", "space_group": "Cc", "property": "effective masses", "method": {"name": "r²SCAN without spin–orbit coupling or phonons, as the bare bands' conductivity masses, averaged over each edge's carriers at 300 K", "program": "The DFT code and BoltzTraP2 26.3.1", "known_error": "We have no test on bands as narrow as its holes', whose masses depend strongly on the functional, and whose real carriers often hop as small polarons, while in our tests the electrons' masses of 12 semiconductors were 8% off HSE06's."}, "notes": ["A carrier's mass is the harmonic mean over directions.", "The distance to the next band is the least at one k-point, among the states within 0.1 eV of the edge.", "Values are capped at 50 mₑ. A heavier mass is only rough, and the interpolation's noise can make it far too light.", "Coordinates of k are in the reciprocal axes of the conventional cell.", "The remaining notes are on the crystal's structure and ground state.", "The gap in r²SCAN is typically 20 to 30% too narrow, by our tests."], "values": {"electron_mass_mₑ": 0.66, "electron_masses_by_direction_mₑ": {"at 10° from a": 0.57, "along b": 0.65, "at 10° from the normal to the ab plane": 0.81}, "electron_density_of_states_mass_mₑ": 0.66, "effective_density_of_conduction_states_at_300_K_per_cm3": 1.4e+19, "conduction_bottom_at": "Γ", "distance_to_the_next_conduction_band_eV": 0.6, "hole_mass_mₑ": 8.1, "hole_masses_by_direction_mₑ": {"at 3° from [10−1]": 3.2, "at 29° from the normal to the bc plane": 22, "along b": "over 50"}, "hole_density_of_states_mass_mₑ": 10, "effective_density_of_valence_states_at_300_K_per_cm3": 8.4e+20, "valence_top_at": "near k = (0.44, 0.03, 0.44)", "distance_to_the_next_valence_band_eV": 0.0}, "structure": {"cell": {"a": 4.817, "b": 16.19, "c": 10.027, "beta": 91.91}, "sites": [["Li", "4a", 0, 0.036, 0], ["Li", "4a", 0.0807, 0.2545, 0.17], ["B", "4a", -0.007, 0.0951, 0.707], ["B", "4a", 0.039, 0.3683, 0.6027], ["B", "4a", 0.2295, 0.2573, 0.4608], ["B", "4a", 0.245, 0.4663, 0.765], ["B", "4a", 0.3429, 0.1634, 0.8754], ["B", "4a", 0.4835, 0.148, 0.3419], ["O", "4a", 0.0235, 0.269, 0.3651], ["O", "4a", 0.1549, 0.4178, 0.868], ["O", "4a", 0.1813, 0.153, 0.7664], ["O", "4a", 0.192, 0.4442, 0.6355], ["O", "4a", 0.2514, 0.3057, 0.5701], ["O", "4a", 0.342, 0.1174, 0.9892], ["O", "4a", 0.3822, 0.1636, 0.2157], ["O", "4a", 0.3951, 0.4656, 0.3027], ["O", "4a", 0.4248, 0.1974, 0.4483], ["F", "4a", 0.1241, 0.054, 0.6004], ["F", "4a", 0.2654, 0.3597, 0.1516]], "relaxed_in": "r²SCAN", "starting_structure": "a calculated one from the Materials Project"}, "ground_state": {"method": "r²SCAN", "program": "dft", "energy_above_hull_meV_per_atom": 0, "magnetic_order": "none"}, "notes_on_the_results": {"notes": ["Holes, whose edge lies at a point near k = (0.44, 0.03, 0.44): 3.22 mₑ at 3° from [10−1], 22.5 at 29° from the normal to the bc plane and 72 along b, with a harmonic mean of 8.14. Their density-of-states mass, with all bands and valleys, is 10.4 mₑ. At the edge's own wavevector, the next band lies 0.19 eV lower. Among the states within 0.1 eV of the edge, that vertical distance falls to zero."]}, "run_times": {"this_property": ["r²SCAN single point with band energies, 5 runs (38 atoms, 30 k-points): from 18 s (bands at 47 k-points) to 86 s (bands at 320 k-points) on 16 vCPUs (AMD EPYC), summing to 4.6 min.", "r²SCAN single point with band energies (38 atoms, 30 k-points, bands at 1 k-point): 24 s on 4 vCPUs (AMD EPYC).", "BoltzTraP2, band interpolation and Boltzmann transport (38 atoms, 8 bands, 550 irreducible k-points): 5 s on 4 vCPUs (Intel Xeon).", "Together these used 76 vCPU-minutes."]}}